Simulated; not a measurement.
{"formula": "YRh2B", "space_group": "P6_222", "property": "plasma frequency and Fermi velocity", "method": {"name": "r²SCAN", "program": "The DFT code and BoltzTraP2 26.3.1", "known_error": "In our tests on 28 metals, its plasma frequencies missed the measured ones by 13% in the median and were mostly too high, most of all in the magnets Fe and FeSn, at 1.7 and 2.6 times the measured."}, "notes": ["BoltzTraP2 interpolated the bands from 231 irreducible k-points. The sums over the Fermi surface are at 300 K, without spin–orbit coupling. The plasma frequency is Drude's, unscreened. All electrons are taken to have one mean free path λ, which isn't calculated. Correlations that make electrons heavier are left out."], "caution": "The crystal's structure or ground state is in some doubt; see the notes after the results.", "structure": {"cell": {"a": 5.325, "c": 7.531}, "sites": [["Y", "3c", 0.5, 0, 0], ["Rh", "6i", 0.1457, 0.2914, 0], ["B", "3d", 0.5, 0, 0.5]], "relaxed_in": "r²SCAN", "starting_structure": "a calculated one from the Alexandria database"}, "values": {"plasma_frequency_eV": 2.69, "rms_fermi_velocity_1e5_m_per_s": 2.93, "resistivity_times_mean_free_path_1e-16_ohm_m2": 20.8, "lowest_plasma_frequency_eV": 2.46, "highest_plasma_frequency_eV": 2.8, "resistivity_times_mean_free_path_along_best_axis_1e-16_ohm_m2": 19.0, "resistivity_times_mean_free_path_along_worst_axis_1e-16_ohm_m2": 25.8}, "ground_state": {"method": "r²SCAN", "program": "dft", "energy_above_hull_meV_per_atom": 44, "magnetic_order": "none"}, "notes_on_the_results": {"notes": ["The plasma frequency is 2.80 eV in the ab plane and 2.46 along c, with a root mean square of 2.69. On their own k-mesh, these sums have 0.50 states per eV and atom at the Fermi level.", "The resistivity times λ is 19.0 × 10⁻¹⁶ Ω m² in the ab plane and 25.8 along c, with a harmonic mean of 20.8.", "The remaining notes are on the crystal's structure and ground state.", "Another structure of this formula, one built by analogy with a form of CeRh₂Si, in space group Cmcm, lies 44 meV per atom below the crystal."]}, "run_times": {"this_property": ["r²SCAN single point with band energies (12 atoms, 384 k-points, bands at 48 k-points): 50 s on 4 vCPUs (Intel Xeon).", "r²SCAN single point with band energies, 4 runs (12 atoms, 384 k-points): from 9 s (bands at 100 k-points) to 17 s (bands at 320 k-points) on 16 vCPUs (AMD EPYC), summing to 57 s.", "BoltzTraP2, band interpolation and Boltzmann transport, 3 runs (12 atoms, 6 bands): from 3 s (48 irreducible k-points) to 4 s (231 irreducible k-points) on 4 vCPUs (AMD EPYC), summing to 10 s.", "Together these used 19 vCPU-minutes."]}}